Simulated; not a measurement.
{"material": "amorphous SiO₂", "defect": "Gd in place of Si", "method": "These results are calculated by density functional theory, in the hybrid HSE06 unless a key names another functional. The film is modelled by 6 periodic cells, with no surface, which were chosen from 12 for a low energy, a wide gap and few dangling bonds. First the learned potential PET-MAD-S 1.6 quenched them from the melt at about 80 K/ps, with springs to keep hot anions from pairing. r²SCAN then aged each by keeping whichever of over 100 local disturbances lowered it, and r²SCAN+rVV10 relaxed it to zero stress. Plain r²SCAN then relaxed its atoms once more. Each site is a random Si atom of a cell. The film only relaxes about the defect, and isn't melted or annealed with it, so an impurity that was there during growth may be bonded otherwise. Our plane-wave PAW DFT code relaxed each charge at fixed volume and spin, first in r²SCAN (500 eV) from distorted starts and from the neighbouring charges' structures, and then in HSE06 (450 eV) from the best of those, at the k-point (¼, ¼, ¼), with Γ too for the band edges. Spin–orbit coupling and zero-point motion are left out. Charged cells have Kumagai and Oba's correction, and vertical levels that of Gake et al., both in our own code, with the film's dielectric constants from perturbation theory in r²SCAN, at Γ in one to three of its cells.", "known_error": "In our tests, mostly on vacancies, H and main-group guests in oxides and nitrides, a site's thermodynamic level in HSE06 moved by 0.05 eV in VASP at the same structures (root mean square), by 0.2 in a cell four times as large, and by 0.2 with 60% more starts, which moved a mean of six sites by 0.1. Most hardly moved, and a few by 1 eV or more. Those starts moved HSE06's vertical levels by 0.4 eV, and formation energies in both HSE06 and r²SCAN by 0.2, apart from two sites in Si₃N₄. Where we compared them, HSE06's gaps of such cells lay from about 1.5 eV under measured ones (SiO₂ and AlN) to about 1 over (Nb₂O₅), so whether a level near an edge is in a real film's gap isn't settled.", "check_against_measurements": "In HSE06, eleven vertical levels in amorphous oxides were 0.9 eV from measured absorption, photoemission and detrapping energies (root mean square), which misses our bar of 0.6, though an absorption also has the attraction that these leave out. The error in a change was 1.2 eV, against 2.1 for predicting none. HSE06's thermodynamic levels in two silicate glasses failed against redox potentials in melts: under 80% of pairs were in order, and changes were worse than predicting none. A melt compensates each charge and these cells don't, and the errors follow the defect's charge, by about 1 eV for each unit.", "warnings": ["Where a relaxed state has an unpaired hole on the film's anions, its spin was only tried parallel to the 4f shell's.", "Some of these results are doubtful; see the notes after them."], "definitions": "A level is the Fermi level at which two relaxed charges are equal in energy, whatever barrier lies between them. A vertical level keeps the atoms of its first charge, and has no attraction between electron and hole. Each method's edges are its own highest filled and lowest empty levels of the same cell with nothing added. They can be tail states, and they and the film's own traps can lie on the miscoordinated atoms that a fast quench leaves. U is the level at which a charge gains an electron less that at which it loses one. It is given only at sites where every carrier is on or beside the defect, and the spin on the Gd changes in both steps with no bond between anions made or broken, so its mean needn't be the difference of the mean levels. A carrier counts as spread if under about half of it lies in a sphere of 15 atoms' volume. So small a cell can't hold a shallow, hydrogen-like state. A state with no unpaired electron is spin-restricted. Each method has its own state of each charge, which is the lowest that it found, except that one with a spread carrier has to be 0.7 eV lower to count, and one with a carrier trapped elsewhere 0.5 eV. Charges that weren't tried can be lower, as the film itself can trap further carriers. A bond is any contact within 0.45 Å of the covalent radii's sum that no third atom bridges at over 80°. Formation energies have the Fermi level at the method's own valence edge, and exchange atoms with hcp Gd and Si. They leave out what the glass itself gained, where undoing the defect shows a gain. If the Gd held all the change, its formal valence would be the charge plus 4. An atom's spin or share is that in its Voronoi cell.", "charges_tried": ["0", "−1"], "site": "6 of 6", "place_angstrom": [1.46, 2.62, 6.36], "bonds_of_the_Si_that_was_there_in_r2scan": "O at 1.60, O at 1.61, O at 1.63, O at 1.63 Å", "the_host_cells_atoms_by_number_of_bonds_in_r2scan": {"O": {"2": 72}, "Si": {"4": 36}}, "structure_before_relaxing_made_from_the_r2scan_host": {"lattice_angstrom": [[11.895, -0.315, -0.535], [-0.315, 11.763, -0.245], [-0.535, -0.245, 11.568]], "positions_angstrom": {"O1": [7.01, 2.31, 7.44], "O2": [3.79, 7.68, 5.48], "O3": [6.27, 6.72, 5.61], "O4": [5.13, 6.77, 0.76], "O5": [3.93, 9.84, 2.13], "O6": [6.2, 2.15, 0.77], "O7": [4.77, 0.91, 2.58], "O8": [8.99, 0.63, 6.83], "O9": [10.83, 5.07, 5.82], "O10": [11.4, 1.51, 8.77], "O11": [4.18, 3.23, 3.4], "O12": [0.66, 2.2, 5.0], "O13": [10.05, 10.08, 6.47], "O14": [0.04, 6.63, 8.41], "O15": [2.13, 10.5, 0.28], "O16": [8.41, 5.44, 6.81], "O17": [2.08, 1.24, 6.97], "O18": [3.14, 10.77, 6.29], "O19": [2.69, 3.73, 0.5], "O20": [10.22, 3.77, 8.01], "O21": [8.09, 3.7, -0.16], "O22": [11.34, 9.87, 0.41], "O23": [8.19, 1.07, -0.55], "O24": [7.39, 6.51, 1.95], "O25": [7.14, 1.1, 5.07], "O26": [2.71, 5.65, 10.67], "O27": [1.07, 5.8, 0.58], "O28": [11.13, 7.71, 5.82], "O29": [10.66, 0.18, 4.89], "O30": [2.34, 1.82, 2.39], "O31": [4.39, 5.68, 4.0], "O32": [10.57, 6.44, 10.13], "O33": [2.72, 7.92, 7.86], "O34": [10.15, 0.17, 10.63], "O35": [3.76, 1.35, 0.21], "O36": [8.92, 3.07, 5.81], "O37": [5.31, 3.92, 5.64], "O38": [3.78, 5.61, 7.1], "O39": [8.96, 4.37, 2.26], "O40": [5.44, 11.28, 0.52], "O41": [9.53, -0.34, 1.28], "O42": [0.64, 4.11, 9.96], "O43": [2.88, 8.02, 0.55], "O44": [6.59, 4.36, 3.34], "O45": [10.07, 8.13, 8.19], "O46": [5.7, 10.63, 5.77], "O47": [10.46, 4.79, 0.2], "O48": [4.04, 7.93, 10.1], "O49": [5.84, 2.22, 9.77], "O50": [2.49, 10.02, 9.41], "O51": [0.55, 3.34, 7.46], "O52": [8.44, 6.0, 4.28], "O53": [2.68, 3.6, 5.96], "O54": [6.37, 9.0, 1.28], "O55": [4.45, 3.1, 7.88], "O56": [3.46, 1.0, 4.77], "O57": [0.42, 8.62, 10.13], "O58": [10.0, 2.28, 0.91], "O59": [5.52, 7.82, 3.32], "O60": [1.1, 1.72, 0.12], "O61": [11.25, 7.17, 1.14], "O62": [8.12, 10.59, 4.76], "O63": [6.15, 10.86, 3.13], "O64": [8.51, 7.96, 6.07], "O65": [1.36, 9.08, 2.39], "O66": [5.13, 0.51, 7.88], "O67": [4.7, 9.65, 8.07], "O68": [0.16, 11.23, 9.79], "O69": [-0.16, 0.5, 3.05], "O70": [0.94, 11.39, 4.85], "O71": [10.65, 9.41, 2.6], "O72": [1.41, 6.48, 6.14], "Si73": [6.69, 2.12, 11.11], "Si74": [2.58, 0.16, 5.86], "Si75": [11.22, 7.31, 8.96], "Si76": [-0.22, 8.99, 2.05], "Si77": [2.59, 9.38, 1.37], "Si78": [11.45, 6.03, 0.0], "Si79": [4.05, 4.07, 6.67], "Si80": [5.48, 10.26, 1.8], "Si81": [9.93, 8.48, 6.62], "Si82": [5.12, 0.99, 1.01], "Si83": [1.14, 10.05, 10.3], "Si84": [6.65, 11.24, 4.6], "Si85": [9.39, 3.79, 0.82], "Si86": [8.01, 1.81, 6.27], "Si87": [10.57, 10.74, 1.59], "Si88": [7.88, 6.53, 5.71], "Si89": [9.61, 0.86, 0.18], "Si90": [4.62, 10.83, 6.95], "Si91": [1.51, 4.69, 11.2], "Si92": [9.32, 11.23, 5.64], "Si93": [5.01, 7.03, 4.63], "Si94": [6.11, 7.49, 1.82], "Si95": [2.91, 6.91, 6.63], "Si96": [7.85, 5.31, 2.94], "Si97": [2.47, 2.16, 0.8], "Si98": [-0.25, 3.35, 8.85], "Si99": [0.13, 0.71, 4.62], "Si100": [9.59, 4.33, 6.61], "Si101": [5.17, 4.27, 4.07], "Si102": [5.61, 2.02, 8.21], "Si103": [-0.3, 0.79, 10.53], "Si104": [3.52, 8.88, 8.88], "Si105": [3.64, 1.73, 3.36], "Si106": [3.45, 6.96, 11.27], "Si107": [-0.07, 6.61, 6.78], "Gd108": [1.46, 2.62, 6.36]}}, "gap_in_hse06_ev": 7.48, "gap_in_r2scan_ev": 6.37, "levels": [{"charges": "0/−1", "above_valence_edge_in_hse06_ev": 2.75, "below_conduction_edge_in_hse06_ev": 4.73, "above_valence_edge_in_r2scan_ev": 2.0, "notes_on_hse06": ["Here the spin changes on the atoms beside the Gd, and hardly on the Gd itself."]}], "vertical_levels": [{"from_charge": "0", "to_charge": "−1", "above_valence_edge_in_hse06_ev": 4.83, "below_conduction_edge_in_hse06_ev": 2.65}, {"from_charge": "−1", "to_charge": "0", "above_valence_edge_in_hse06_ev": 1.03, "below_conduction_edge_in_hse06_ev": 6.45}], "states_in_hse06": [{"charge": "0", "unpaired_electrons": 8, "carriers": "on or beside the defect", "lowest_of_the_charges_tried_at_fermi_levels": "below 2.75 eV", "formation_energy_in_r2scan_ev": 2.22, "bonds_of_the_added_Gd": "O at 2.09, O at 2.09, O at 2.19, O at 2.39, O at 2.61, O at 2.71 Å", "atoms_with_most_spin": [{"atom": "Gd108", "spin": 6.97}, {"atom": "O17", "spin": 0.71, "from_the_added_atom_angstrom": 2.4, "bonds": "Si at 1.65, Gd at 2.39 Å"}, {"atom": "O53", "spin": 0.24, "from_the_added_atom_angstrom": 2.2, "bonds": "Si at 1.60, Gd at 2.19 Å"}], "unpaired_electrons_tried_in_either_method": [8], "starts": {"HSE06": 3, "r²SCAN": 10}, "largest_force_ev_per_angstrom": 0.008, "relaxed_positions_of_atoms_that_moved_over_0.15_angstrom": {"O1": [7.18, 2.21, 7.54], "O2": [3.7, 7.42, 5.33], "O3": [6.3, 6.78, 5.43], "O4": [5.19, 6.74, 0.48], "O6": [6.12, 1.99, 0.85], "O7": [4.47, 0.65, 2.45], "O8": [9.12, 0.61, 6.74], "O9": [10.93, 4.97, 5.97], "O10": [11.0, 1.66, 9.32], "O11": [4.92, 2.77, 3.72], "O12": [0.3, 2.28, 4.42], "O13": [10.13, 10.08, 6.28], "O14": [0.0, 6.73, 8.54], "O17": [2.17, 1.79, 6.86], "O18": [2.96, 11.08, 6.38], "O19": [2.83, 3.82, 0.08], "O20": [9.99, 3.89, 8.19], "O21": [8.1, 3.53, 0.07], "O22": [11.21, 9.51, 0.44], "O23": [8.24, 0.9, -0.21], "O26": [2.68, 5.76, 10.36], "O27": [1.06, 5.75, 0.28], "O29": [10.4, 0.07, 4.5], "O30": [2.7, 2.49, 2.35], "O31": [4.52, 5.34, 4.02], "O32": [10.42, 6.5, 10.17], "O33": [2.69, 7.99, 7.7], "O34": [10.25, -0.01, 11.1], "O37": [5.7, 4.06, 5.88], "O38": [3.89, 5.64, 7.23], "O39": [9.19, 4.53, 2.26], "O40": [5.34, 11.15, 0.46], "O41": [9.54, -0.53, 1.61], "O42": [0.66, 4.11, 9.63], "O44": [6.92, 4.37, 3.5], "O46": [5.46, 10.75, 5.66], "O47": [10.53, 4.55, 0.06], "O48": [4.02, 8.01, 9.94], "O49": [6.04, 2.02, 9.89], "O51": [-0.17, 2.8, 7.48], "O52": [8.59, 6.23, 4.18], "O53": [3.13, 3.56, 5.94], "O55": [4.75, 3.25, 8.09], "O56": [3.19, 1.0, 4.6], "O57": [0.26, 8.74, 10.21], "O58": [10.0, 2.18, 1.22], "O59": [5.3, 7.57, 3.11], "O60": [1.12, 1.85, 0.39], "O61": [11.29, 6.84, 1.2], "O62": [7.95, 10.5, 4.86], "O65": [1.37, 8.83, 2.33], "O67": [4.57, 9.79, 7.99], "O68": [0.17, 11.41, 9.98], "O69": [0.07, 0.08, 2.98], "O70": [0.68, 11.67, 5.22], "O71": [10.7, 9.09, 2.68], "O72": [1.41, 6.25, 6.31], "Si73": [6.73, 1.95, 11.31], "Si74": [2.42, 0.47, 5.9], "Si75": [11.1, 7.41, 9.04], "Si76": [-0.23, 8.68, 2.08], "Si78": [11.42, 5.88, -0.1], "Si79": [4.35, 4.12, 6.8], "Si82": [4.99, 0.84, 0.95], "Si85": [9.47, 3.69, 0.91], "Si87": [10.59, 10.42, 1.68], "Si89": [9.64, 0.72, 0.56], "Si90": [4.48, 11.0, 6.91], "Si91": [1.52, 4.72, 10.84], "Si92": [9.28, 11.19, 5.48], "Si93": [4.96, 6.83, 4.49], "Si94": [6.06, 7.39, 1.68], "Si96": [8.01, 5.4, 2.92], "Si97": [2.58, 2.37, 0.73], "Si98": [-0.56, 3.25, 8.94], "Si99": [-0.02, 0.73, 4.47], "Si101": [5.53, 4.11, 4.27], "Si102": [5.78, 2.03, 8.32], "Si103": [-0.35, 0.87, 10.88], "Si104": [3.42, 8.97, 8.78], "Si106": [3.46, 6.98, 11.07], "Si107": [-0.07, 6.61, 6.94], "Gd108": [0.93, 3.61, 5.91]}}, {"charge": "−1", "unpaired_electrons": 7, "carriers": "on or beside the defect", "lowest_of_the_charges_tried_at_fermi_levels": "above 2.75 eV", "formation_energy_in_r2scan_ev": 4.22, "correction_included_in_hse06_ev": 0.19, "bonds_of_the_added_Gd": "O at 2.11, O at 2.12, O at 2.14, O at 2.18, O at 2.93, O at 2.96 Å", "atoms_with_most_spin": [{"atom": "Gd108", "spin": 6.98}], "unpaired_electrons_tried_in_either_method": [7], "starts": {"HSE06": 1, "r²SCAN": 14}, "largest_force_ev_per_angstrom": 0.018, "relaxed_positions_of_atoms_that_moved_over_0.15_angstrom": {"O1": [7.15, 2.13, 7.48], "O2": [3.73, 7.49, 5.38], "O3": [6.32, 6.83, 5.51], "O7": [4.68, 0.75, 2.53], "O8": [9.2, 0.59, 6.67], "O10": [11.34, 1.66, 8.93], "O11": [4.7, 3.02, 3.45], "O12": [0.15, 2.21, 4.42], "O17": [1.79, 1.45, 6.79], "O18": [2.95, 10.96, 6.34], "O20": [10.08, 3.83, 8.15], "O22": [11.15, 9.55, 0.3], "O27": [1.15, 5.91, 0.86], "O29": [10.54, -0.15, 4.51], "O30": [2.49, 2.07, 2.48], "O31": [4.61, 5.56, 3.88], "O32": [10.64, 6.49, 10.28], "O34": [10.23, 0.17, 10.76], "O37": [5.7, 4.1, 5.71], "O38": [3.95, 5.64, 7.21], "O39": [9.15, 4.54, 2.21], "O41": [9.43, -0.48, 1.22], "O42": [0.29, 4.25, 10.42], "O44": [6.87, 4.35, 3.36], "O46": [5.51, 10.71, 5.69], "O47": [10.58, 4.63, 0.11], "O51": [0.69, 3.82, 7.96], "O52": [8.55, 6.15, 4.23], "O53": [3.15, 3.82, 5.6], "O55": [4.63, 3.13, 7.8], "O58": [9.93, 2.21, 1.04], "O60": [1.14, 1.82, 0.24], "O61": [11.12, 6.96, 1.31], "O62": [7.99, 10.45, 4.88], "O65": [1.28, 8.95, 2.31], "O68": [0.21, 11.36, 9.84], "O69": [-0.13, 0.23, 2.73], "O70": [0.93, 11.5, 4.64], "O71": [10.55, 9.27, 2.55], "O72": [1.44, 6.27, 6.28], "Si74": [2.4, 0.36, 5.84], "Si76": [-0.32, 8.8, 2.05], "Si79": [4.32, 4.15, 6.6], "Si87": [10.46, 10.52, 1.44], "Si90": [4.46, 10.92, 6.91], "Si91": [1.47, 4.78, 11.36], "Si92": [9.35, 11.11, 5.48], "Si96": [7.99, 5.41, 2.91], "Si98": [-0.33, 3.54, 9.11], "Si99": [0.02, 0.65, 4.3], "Si101": [5.46, 4.22, 4.12], "Si103": [-0.26, 0.9, 10.63], "Si107": [-0.04, 6.52, 6.93], "Gd108": [1.11, 3.35, 5.95]}}], "notes_on_the_results": {"warnings": ["HSE06 often shares a hole between two O in silica, as at five of our six sites of Al there, where spin resonance finds it on one."]}}